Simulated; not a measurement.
{"formula": "LiTlSr2Br6", "space_group": "R3", "property": "spin–orbit splittings at the band edges", "method": {"name": "r²SCAN with spin–orbit coupling", "program": "dft", "known_error": "In our tests on 11 semiconductors with no atom heavier than tellurium, r²SCAN's split-off energies were typically 5% under the measured ones (in Carrier and Wei, arXiv:cond-mat/0403409), while its gaps are usually too narrow, and its spin splittings have had only one test against measurement (Sakano et al., arXiv:1205.3005)."}, "notes": ["The bands, and so the gap, were made self-consistent with spin–orbit coupling, with no atom moved.", "Coordinates of k are in the reciprocal axes of the conventional cell.", "The remaining notes are on the crystal's structure and ground state.", "Without spin–orbit coupling, the gap in r²SCAN+rVV10 of a halide of Tl or Pb is typically about 10% too narrow.", "With spin–orbit coupling a gap in r²SCAN+rVV10 is usually too narrow, so it needn't be nearer the real one than the gap without."], "values": {"r²SCAN_gap_without_the_coupling_eV": 4.35, "r²SCAN_gap_with_the_coupling_eV": 4.07, "valence_top_at": "near k = (0, 0.21, 1.29)", "conduction_bottom_at": "near k = (0.02, 0.02, 1.5)", "valence_spin_splitting_meV": 31, "conduction_spin_splitting_meV": 15, "conduction_spin_splitting_coefficient_α_eV_Å": 0.22}, "structure": {"cell": {"a": 7.596, "c": 20.472}, "sites": [["Li", "3a", 0, 0, 0], ["Tl", "3a", 0, 0, 0.4845], ["Sr", "3a", 0, 0, 0.1946], ["Sr", "3a", 0, 0, 0.6813], ["Br", "9b", 0.0256, 0.3449, 0.5964], ["Br", "9b", 0.0624, 0.6952, 0.7555]], "relaxed_in": "r²SCAN+rVV10", "starting_structure": "a calculated one from the Alexandria database"}, "ground_state": {"method": "r²SCAN+rVV10", "program": "dft", "energy_above_hull_meV_per_atom": 81, "magnetic_order": "none"}, "notes_on_the_results": {"notes": ["Without the coupling, the conduction edge at the zone-boundary point k = (0, 0, 1.5) has three levels within 1.13 eV. With it, the second pair of levels there lies 1.11 eV higher than the first, and the third 1.49 eV higher. The closest fit to one threefold level has a split-off energy of 732 meV. That doesn't count as a value, since levels so far apart may be unrelated, and fit by chance.", "Without the coupling, the valence edge isn't a threefold level that lies clear of the other bands, so it gets no split-off energy.", "Spins at the valence edge: the band's two branches lie 31 meV apart. The edge is a valley away from the k-points at which time reversal makes them meet, so it has no linear coefficient. Of such points the band comes nearest to the edge at the zone-boundary point k = (0, 0, 1.5), 36 meV lower, near which its branches part by 2αk, with α of 0.11 eV Å across [0 0 1] and under 0.05 along it.", "Spins at the conduction edge: the band's two branches lie 15 meV apart. The edge lies 0.034 Å⁻¹ from the zone-boundary point k = (0, 0, 1.5), where time reversal makes them meet, and 3.1 meV lower than the band there. Near that point they part by 2αk, with a linear coefficient α of 0.22 eV Å across [0 0 1] and 0.07 along it. The spins circle round the point at right angles to k, in Rashba's pattern. Their component along any one axis makes up at most 48% of their squared length, with each direction of k weighted by its splitting squared. Rashba's pattern makes up 88% of the spins' squared length, with the same weights."]}, "run_times": {"this_property": ["r²SCAN single point, 2 runs (10 atoms): 9 s (3×3×3 k-mesh) and 15 s (5×5×5 k-mesh) on 4 vCPUs (Intel Xeon).", "r²SCAN single point with band energies, 3 runs (10 atoms, 3×3×3 k-mesh): from 14 s (bands at 18 k-points) to 27 s (bands at 52 k-points) on 4 vCPUs (Intel Xeon), summing to 55 s.", "r²SCAN+SOC single point with band energies (10 atoms, 3×3×3 k-mesh, with a search for the band edges over many further k-points): 35 s on 16 vCPUs (Intel Xeon).", "Together these used 15 vCPU-minutes."]}}